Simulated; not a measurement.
{"formula": "ThBi2", "space_group": "P4/nmm", "property": "relaxed structure and formation energy", "method": {"name": "r²SCAN+rVV10", "program": "our DFT code", "known_error": "On compounds with a large volume per atom in our tests, it missed measured formation enthalpies by 0.06 eV per atom and volumes by 1.7% on average. Its competing phases and elements may have used one too. Put on one zero, their energies agreed within 0.13 meV per atom in nine of ten, but about one magnetic run in fifty ended in another state."}, "notes": ["A learned potential took the relaxation's first steps, and DFT finished it. No distortion of lower symmetry was looked for, except any that an order of spins or orbitals brings, so the crystal may be unstable against one.", "The values with spin–orbit coupling rest on a further run, with no atom moved. All the others leave it out. In our tests on ThN and ThTe, the coupling raised the formation energy by 0.01 eV per atom in our DFT code, but by 0.06 and 0.03 in VASP.", "The hull is built from a list of measured and predicted phases of these elements, in the same method. Most of those were relaxed by a learned potential and then loosely by DFT, which in a few left the potential's cell as it was.", "In our tests the cohesive energies of Th to Cm missed by up to 1 eV per atom.", "Without spin–orbit coupling, which lowers free atoms of Tl, Pb, Bi and Po, the cohesive energy is too high.", "The states at the Fermi level are averaged over about 0.1 eV.", "A label such as Bi1 counts that element's sites, in the structure's order.", "The formation energy is relative to fcc Th and rhombohedral Bi.", "Thorium has no stable isotope, so this crystal is radioactive."], "structure": {"origin_choice": 2, "cell": {"a": 4.519, "c": 9.321}, "sites": [["Th", "2c", 0.25, 0.25, 0.2797], ["Bi", "2a", 0.75, 0.25, 0], ["Bi", "2c", 0.25, 0.25, 0.637]], "relaxed_in": "r²SCAN+rVV10", "before_relaxation": {"source": "a measured one from the Crystallography Open Database", "space_group": "P4/nmm", "origin_choice": 2, "cell": {"a": 4.492, "c": 9.298}, "sites": [["Th", "2c", 0.25, 0.25, 0.28], ["Bi", "2a", 0.75, 0.25, 0], ["Bi", "2c", 0.25, 0.25, 0.63]]}}, "values": {"formation_energy_eV_per_atom": -0.69, "energy_above_hull_meV_per_atom": 0, "cohesive_energy_eV_per_atom": 4.51, "band_gap_eV": 0.0, "states_at_fermi_level_per_eV_per_atom": 0.35, "unenhanced_sommerfeld_coefficient_mJ_per_K2_per_mol_of_atoms": 0.82, "density_g_per_cm3": 11.34, "volume_Å3_per_atom": 31.73, "magnetic_order": "none", "formation_energy_with_spin_orbit_eV_per_atom": -0.688, "band_gap_with_spin_orbit_eV": 0.0, "states_at_fermi_level_with_spin_orbit_per_eV_per_atom": 0.4, "dimensions_of_bonding": 3, "is_polar": false, "nearest_neighbours_Å": {"Bi–Bi": 3.2, "Th–Bi": 3.29}, "neighbours": {"Th": "9 Bi (4 at 3.29, 1 at 3.33 and 4 at 3.45 Å)", "Bi1": "4 Bi at 3.20 Å and 4 Th at 3.45 Å", "Bi2": "5 Th (4 at 3.29 and 1 at 3.33 Å) [square pyramid]"}, "lowest_mixture_of_other_formulas": [{"formula": "Th3Bi4", "space_group": "I-43d", "share_of_atoms": 0.778, "formation_energy_eV_per_atom": -0.816, "structure_is_from": "the Materials Project"}, {"formula": "Bi", "share_of_atoms": 0.222}], "energy_above_that_mixture_meV_per_atom": -56}, "measured": ["Measured at an unlisted temperature: a = 4.492 Å and c = 9.298 Å (Zeitschrift für Kristallographie 171, 23, 1985; COD 9008341). The relaxed volume is 1.5% larger. In the measured cell, the relaxed fractional coordinates put every atom within 0.07 Å of its measured place.", "Measured: volume 31.27 Å³/atom (diffraction)."], "notes_on_the_results": {"notes": ["Learned potentials relaxed some other structures of this formula and put them higher, and DFT didn't calculate them, so one may still be lower. The nearest are in space groups Pnma and Pnnm, and are estimated to lie about 35 and 125 meV per atom higher.", "The relaxed crystal is itself among the listed phases, one from the Materials Project, and the Materials Project or the COD lists a sample in its space group.", "No lower state came from starting with parallel spins."]}, "run_times": {"relaxation_and_ground_state": ["Our DFT code, r²SCAN+rVV10 single point, 5 runs (6 atoms): from 8 s (192 k-points, light settings) to 10 s (192 k-points, spin-polarised, light settings) on 4 vCPUs (AMD EPYC), summing to 46 s.", "Our DFT code, r²SCAN+rVV10 relaxation (6 atoms, 192 k-points, 5 steps): 14 s on 4 vCPUs (AMD EPYC).", "Our DFT code, r²SCAN+rVV10 relaxation (6 atoms, 486 k-points, 4 steps): 10 s on 16 vCPUs (AMD EPYC).", "Our DFT code, r²SCAN+rVV10 single point with band energies (6 atoms, 216 k-points, bands at 126 k-points): 7 s on 16 vCPUs (AMD EPYC).", "Our DFT code, r²SCAN+rVV10 single point with density of states (6 atoms, 128 k-points, 1,024-point k-mesh for the density of states): 12 s on 4 vCPUs (AMD EPYC).", "Our DFT code, r²SCAN+rVV10+SOC single point with density of states (6 atoms, 128 k-points, 1,024-point k-mesh for the density of states): 19 s on 16 vCPUs (AMD EPYC).", "Together these used 14 vCPU-minutes."]}}